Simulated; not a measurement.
{"formula": "Ag2ScGaS4", "space_group": "I-4", "property": "lattice thermal conductivity", "of": {"temperature_K": 600}, "method": {"name": "the phonons' Boltzmann equation with three-phonon, four-phonon and isotope scattering, and wave-like tunnelling between branches, on forces from r²SCAN", "program": "The DFT code, phono3py 4.13 and FourPhonon 1.3, with our own scripts for the force constants", "known_error": "In our tests near 300 K, some in PBEsol, crystals that were too anharmonic for this method or had imaginary modes came out at 0.3 to 4 times the measured value."}, "notes": ["The crystal is taken as perfectly ordered, and any mixing of its elements on one kind of site, as in a solid solution, would usually lower the conductivity, and greatly if their masses differ widely.", "An element's sites are numbered in the order in which the structure lists them.", "Wavevectors q are in the reciprocal axes of the conventional cell.", "The remaining notes are on the crystal's structure and ground state.", "r²SCAN puts Cu's and Ag's filled d levels too high, so such a compound's gap is typically 0.6 to 1.1 eV too narrow, and can close."], "caution": "Some of these results are doubtful; see the notes after them.", "values": {"conductivity_W_per_m_K": null}, "structure": {"cell": {"a": 5.739, "c": 11.105}, "sites": [["Ag", "2a", 0, 0, 0], ["Ag", "2c", 0, 0.5, 0.25], ["Sc", "2b", 0, 0, 0.5], ["Ga", "2d", 0, 0.5, 0.75], ["S", "8g", 0.2213, 0.2641, 0.6306]], "relaxed_in": "r²SCAN", "starting_structure": "a calculated one from the Alexandria database"}, "ground_state": {"method": "r²SCAN", "program": "dft", "energy_above_hull_meV_per_atom": 74, "magnetic_order": "none"}, "notes_on_the_results": {"notes": ["The conductivity isn't settled, since in displacements as large as thermal motion's at 600 K the cubic forces are 32.0% of the harmonic ones, and we trust force constants of the lattice at rest only up to 30%. The fitted force constants give no imaginary phonon.", "Its phonons' widths are on average 13.7% of their frequencies, where we trust this perturbation theory only up to 8%. Without four-phonon scattering, whose calculated rates are unsure once they are so high, the mean width would be 7.7%. The solution itself came to 0.41 W/(m K), as a mean over directions. That and the figures below may be far off, and count as no values. In our tests, crystals that were too anharmonic mostly came out at 0.4 to 0.9 times their measured conductivities, but CuI at 4 times. The force constants were fitted to the forces in 178 randomly displaced supercells, with Born charges found by perturbation theory with r²SCAN.", "By direction, the solution came to 0.41 W/(m K) in the plane of a and b, and 0.42 along c.", "The heat capacity is 1.77 MJ/(m³ K). In displacements as large as classical thermal motion's, the cubic forces are 32% of the harmonic ones. The strongest bonds set that figure, which says little of a loosely held atom. Over all the modes, most of which carry little heat, the phonons' widths are on average 13.7% of their frequencies, and would be 7.7% without four-phonon scattering. Four-phonon collisions make 50% of the scattering of those that carry the heat.", "Half of the heat is carried by phonons below 31 cm⁻¹, and nine tenths below 201, in a spectrum that reaches 409 and whose widest gap runs from 236 to 271. Half is carried by free paths of over 1.8 nm, in modes that hold 1.2% of the heat capacity. Half is carried by phonons that are faster than 1.4 km/s, and half by those that live longer than 1.3 ps. These medians follow whichever modes still carry the heat, so more scattering can raise them.", "By frequency, in steps of 50 cm⁻¹ from zero, the shares of the heat are 66, 12, 11, 2, 1, 2 and 3%, with 3% above 350. By branch, counted from the lowest at each wavevector, the first 6 carry 25, 23, 10, 4, 8 and 4%, and the other 18 together 27%.", "These are the 8 modes with the largest shares of the heat on this mesh of 1,210 wavevectors, each with its number of equivalent wavevectors, its frequency, speed and lifetime, and their joint share: branch 1 at q = (1/11, 0, 1/5), ×8, 11 cm⁻¹, 1.4 km/s, 18 ps, 4.8%; branch 1 at q = (1/11, 0, 0), ×4, 9 cm⁻¹, 1.8 km/s, 17 ps, 4.0%; branch 2 at q = (1/11, 0, 0), ×4, 10 cm⁻¹, 1.8 km/s, 14 ps, 3.2%; branch 2 at q = (1/11, 0, 1/5), ×8, 18 cm⁻¹, 2.0 km/s, 5.0 ps, 2.7%; branch 2 at q = (1/11, 1/11, 1/5), ×8, 15 cm⁻¹, 1.5 km/s, 8.7 ps, 2.4%; branch 1 at q = (1/11, 1/11, 1/5), ×8, 13 cm⁻¹, 1.5 km/s, 8.1 ps, 2.2%; branch 1 at q = (1/11, 1/11, 0), ×4, 10 cm⁻¹, 1.3 km/s, 19 ps, 2.1%; branch 3 at q = (0, 0, 1/5), ×2, 25 cm⁻¹, 3.7 km/s, 3.1 ps, 1.9%. The modes nearest Γ also stand for the longer waves that the mesh misses, so their shares, and those of the lowest frequencies, depend on the mesh. The four-phonon rates are sampled at random, so the lifetime and share of a mode that is scattered mostly that way can be far off.", "It would be 61% higher without four-phonon scattering, the same with one isotope of each element, and the same by relaxation times, which treat every collision as resisting the flow. Tunnelling between modes gives 56% of it, or 0.23 W/(m K), which is left out of the shares of the heat above. Our own correction for the longest sound waves, which phono3py's mesh samples poorly, gives 5% of the conductivity. In grains of 100 nm, whose walls scatter every phonon, it is 0.40 W/(m K), or 98% as much. That includes 0.23 W/(m K) of tunnelling, which was calculated again with the walls' scattering added to the modes' widths. Of the heat in those grains, tunnelling aside, half is carried below 35 cm⁻¹ and nine tenths below 219, and the lowest three branches carry 55%. With tunnelling, the conductivity within such a grain is 0.40 W/(m K) along a, 0.40 along b and 0.41 along c. Tunnelling isn't calculated again for the mean values without four-phonon scattering and with one isotope of each element, but is held at 0.23 W/(m K).", "By the fitted force constants, the lowest optical mode at Γ is 33 cm⁻¹, moving the atoms mostly perpendicular to c, with 81% of its kinetic energy on Ag (41% on Ag2 and 40% on Ag1) and 14% on S; and the lowest mode of the waves that double the cell, at q = (1/2, 0, 1/2), is 27 cm⁻¹, with 87% of its kinetic energy on Ag (63% on Ag2 and 24% on Ag1) and 12% on S. Under 40 cm⁻¹ the fit can be off by tens of cm⁻¹, and can hide a weak instability. A mode can be low because its atoms are heavy, so these shares needn't show which atom is held most loosely.", "At 600 K its phonons are strongly damped. Heat then also shifts their frequencies, which is left out, and can change the value by a third or more.", "A separate calculation of its harmonic spectrum, by frozen waves, found no imaginary mode at its own wavevectors."]}, "run_times": {"this_property": ["Drawing of randomly displaced supercells: 1 s on 4 vCPUs (AMD EPYC).", "r²SCAN single point, 100 runs: from 8 s to 25 s (both of those: 40 atoms, 9 k-points) on 16 vCPUs (Intel Xeon), summing to 25 min.", "r²SCAN single point, 82 runs: from 20 s (24 atoms, 9 k-points) to 40 s (32 atoms, 9 k-points) on 4 vCPUs (Intel Xeon), summing to 41 min.", "r²SCAN DFPT permittivity and Born charges with their ground state (8 atoms, 75 k-points, further k-points of its own for the field's response): 22 s on 16 vCPUs (Intel Xeon).", "phono3py and FourPhonon, phonon Boltzmann transport with three-phonon scattering and randomly sampled four-phonon processes, after a fit of force constants to given forces (8 atoms, 1,210 three-phonon q-points): 2.1 min on 16 vCPUs (Intel Xeon).", "Together these used 10 vCPU-hours."]}}